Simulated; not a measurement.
{"property": "adsorption energy", "adsorbate": "C4F8", "adsorbate_name": "octafluorocyclobutane", "adsorbate_formula": "C4F8", "surface": "bare cubic TaN(100), distorted", "series": ["Adsorption of the fluorocarbons on bare cubic TaN(100), distorted, changing the carbon frame"], "definition": "The energy of the slab with one adsorbate, less those of the relaxed clean slab and the free adsorbate, so that a negative one means binding. It has no zero-point, thermal or spin–orbit term.", "method": "Plane-wave PAW DFT, with a dipole correction and Gaussian smearing of 0.2 eV, extrapolated to none. r²SCAN+rVV10 relaxed the slabs at a cutoff of 570 eV with a Γ-centred 3×3 mesh. rev-vdW-DF2 and vdW-DF2 each relaxed the lowest structure and its references again, with no search of its own (so a looser form may be lower in it) and with the slab scaled to its own lattice, at 510 eV (570 for vdW-DF2). The free adsorbate is in a box, at Γ with 0.01 eV of smearing, relaxed from a conformer that the learned potential OrbMol chose. The DFT code's cutoffs are the middle of a smooth edge, and its single points have its search for lower electronic states. The slab's runs have no spin.", "slab": "The slab was cut from the bulk crystal, with 3 atomic layers. The lowest is held at the bulk's places. The best arrangements from annealing with the learned potential PET-MAD-S were at most 0.01 eV lower in DFT. Its cell has 48 Ta and 48 N, and one adsorbate on one side, which is 0.65 per nm².", "search": "The learned potential PET-MAD with D3 and another learned potential proposed poses from 240 starts and 48 further moves. DFT took a few steps in 18 trials, and went on to relax 10. The search was for the whole molecule, and didn't look for its reactions, whose products may lie much lower. Starts were put in contact, so a barrier may lie between the gas and a structure here.", "known_errors": "Against 5 measured energies of small molecules on RuO₂, IrO₂ and TiN, r²SCAN+rVV10 failed our check. It missed them by 0.47 eV on average (41% of their mean), mostly binding too strongly. The other methods' errors in the energies were 31% in rev-vdW-DF2, 17% in vdW-DF2 and 36% in RPBE. None of those adsorbates had F. Against the RPA on its own structures, on Cu, Ru, Mo and TiN, r²SCAN+rVV10 bound molecules more strongly by 0.42 eV on average (44%, in 38 cases), and atoms and radicals by 0.45 eV (12%, in 17). rev-vdW-DF2 did so by 21% and 13%. In 70 random cases, two searches that were at least as thorough as this one differed by over 0.05 eV in five (by up to 1.2 eV, or about 50%), and in a sixth only one of them found a minimum with the molecule whole. So a lower structure is missed in a few per cent or more. In 25 cases, 1.3 to 2 times the area moved the energy by 0.02 eV on average (1%), and 0.19 at most. On ten metallic faces two more held layers moved CO's and O's energies by 0.06 eV on average (2%), and by 0.13 at most. ", "notes": ["Real cubic TaN has vacancies. This perfect, thin slab distorts, which lifts one top N in four and lowers the energy by about 0.17 eV for each top Ta. That pattern is this cell's, not a measured one, and an adsorbate can change it.", "The energies here count from a higher, metastable form."], "adsorption_energy_eV": {"r²SCAN+rVV10": -0.53, "rev-vdW-DF2": -0.33, "vdW-DF2": -0.37}, "agreement": "The 3 functionals agree on the sign. They span 0.20 eV, or 38% of r²SCAN+rVV10's value.", "lower_product_from_another_start": {"about": "So in r²SCAN+rVV10 the whole adsorbate is at best metastable. The barrier to this wasn't calculated and may be high, and other products may lie lower.", "binding": "It is split into C4F6 (bonded to the surface's Ta) and 2 × F (bonded to the surface's Ta). Within the adsorbate 2 C–F bonds opened.", "energy_from_the_same_zero_eV": {"r²SCAN+rVV10": -5.33, "rev-vdW-DF2": -4.77, "vdW-DF2": -5.38}}, "log10_of_the_desorption_rate_per_s": {"about": "Only an estimate, which takes the binding energy for the barrier. Its prefactor of 1e16 per second is assumed, and could be off by two or three powers of ten. Each 0.1 eV of error in the energy is about another, and r²SCAN+rVV10 mostly binds too strongly, so the true rate is probably higher, and may lie outside the range. A reaction may come first.", "150 °C": {"r²SCAN+rVV10": 10, "range_over_the_functionals": [10, 12]}, "300 °C": {"r²SCAN+rVV10": 11, "range_over_the_functionals": [11, 13]}}, "in_r²SCAN+rVV10": {"geometry": {"about": "A bond here is a distance within 0.4 Å of the sum of two covalent radii, or 0.3 Å with H, and a partial one within about 0.7 Å.", "binding": "Its F is near enough to the surface's Ta for a long or partial bond.", "bonds_to_the_surface": {"adsorbate F (which had bonds to 1 C) to surface Ta (which had 5 N among its neighbours)": {"ang": [2.77], "bond_index_ICOBI": [0.06]}}, "height_of_its_lowest_F_over_the_outermost_N_ang": 2.03, "its_most_changed_bonds_free_and_adsorbed_ang": {"C–F": [[1.34, 1.358], [1.34, 1.358], [1.331, 1.325], [1.331, 1.325]]}, "largest_move_in_the_slab_but_for_H_ang": {"N": 0.01}, "shortest_distance_to_its_periodic_images_ang": 8.38}, "parts_of_the_energy_eV": {"straining_the_slab": 0.01, "straining_the_adsorbate": 0.02, "joining_the_two_in_those_shapes": -0.56}, "rVV10's_term_within_the_whole_eV": -0.41, "bader_charges_e": {"net_on_the_adsorbate's_atoms": -0.13, "at_its_closest_bonds_before_and_after": {"adsorbate F (which had bonds to 1 C)": [-0.65, -0.69], "surface Ta (which had 5 N among its neighbours)": [1.81, 1.84]}}, "dipole_of_the_free_adsorbate_debye": 0.0, "work_function_clean_and_covered_eV": [3.35, 3.14], "d_band_centre_of_the_clean_site_from_the_fermi_level_eV": {"Ta": 0.54}, "structure": {"about": "In Å, from the slab's nearest atom, with z along the outward normal.", "cell_ang": [[12.409, 0.0, 0.0], [0.0, 12.409, 0.0], [0.0, 0.0, 26.0]], "adsorbate": ["F 3.70 -0.38 4.88", "C 2.74 -0.17 3.99", "F 3.27 -0.30 2.74", "C 1.91 1.14 4.15", "F 2.02 1.64 5.39", "F 2.11 2.10 3.25", "C 0.59 0.30 3.98", "F 0.07 0.42 2.74", "F -0.36 0.50 4.88", "C 1.43 -1.02 4.15", "F 1.32 -1.52 5.38", "F 1.23 -1.97 3.24"], "nearest_atoms_of_the_slab": ["Ta 0.00 0.00 0.00", "Ta 3.34 0.14 0.00", "N 4.81 -1.49 0.32", "N -1.47 1.63 0.32", "N -1.42 -1.49 0.70", "N 4.75 1.62 0.70", "N 1.70 -1.48 0.14", "N 1.63 1.62 0.14", "Ta 0.00 -2.95 0.00", "Ta 3.34 3.09 0.00"]}}, "as_the_other_functionals_relaxed_it": {"rev-vdW-DF2": {"lattice_longer_by_percent": 0.4, "binding": "No atom of it is within bonding distance of the surface, and it has no ordinary hydrogen bond.", "distance_from_its_F_to_Ta_ang": 3.01}, "vdW-DF2": {"lattice_longer_by_percent": 2.9, "binding": "No atom of it is within bonding distance of the surface, and it has no ordinary hydrogen bond.", "distance_from_its_F_to_Ta_ang": 3.07, "note": "Relaxed again without the adsorbate, its slab ended 0.05 eV below its first form in this functional, and its energies count from that lower one."}}, "orbital_levels_from_the_vacuum_eV": {"about": "An empty level within 1.2 eV of the vacuum is left out.", "r²SCAN+rVV10": {"free_adsorbate": {"highest_filled": -8.22, "lowest_empty": -1.9}}}, "runs_below": "They are those on the slab with its adsorbate, and any that ran out of memory. The references' had like inputs, and are left out with their warnings. The first steps were stopped after six on purpose, which the DFT code can call a failure.", "run_times": ["run in the DFT code that needed more memory, 23 runs: 126 to 470 s each on 8 vCPUs (AMD EPYC, Intel Xeon).", "relaxations with a learned potential, and not DFT (108 atoms): 36 s on one shared H100.", "search for poses with the learned potential PET-MAD-S 1.6.0 and D3 (108 atoms): 1,384 s on 16 vCPUs (AMD EPYC).", "r²SCAN+rVV10 first steps from several poses in the DFT code, 5 runs (108 atoms): 1,305 to 3,033 s each on 16 vCPUs (AMD EPYC).", "r²SCAN+rVV10 relaxation, 10 runs (108 atoms): 620 to 2,880 s each on 16 vCPUs (AMD EPYC).", "r²SCAN+rVV10 single point, 2 runs (108 atoms): 440 to 1,640 s each on 16 vCPUs (AMD EPYC, Intel Xeon).", "rev-vdW-DF2 relaxation, 2 runs (108 atoms): 616 to 693 s each on 16 vCPUs (AMD EPYC).", "rev-vdW-DF2 single point, 2 runs (108 atoms): 112 to 248 s each on 16 vCPUs (AMD EPYC).", "vdW-DF2 relaxation, 2 runs (108 atoms): 983 to 1,247 s each on 16 vCPUs (AMD EPYC).", "vdW-DF2 single point, 2 runs (108 atoms): 162 to 261 s each on 16 vCPUs (AMD EPYC)."]}